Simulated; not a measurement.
{"formula": "Nb5V2Mo5", "space_group": "C2/m", "property": "optical response and colour of a metal", "method": {"name": "r²SCAN", "program": "dft", "known_error": "In our tests on 21 metals, its reflectance near 633 nm missed the measured one by 4 percentage points in the median, but by 19 to 28 in copper, TiN and AuAl₂, and in an earlier test by 38 in VN."}, "notes": ["The spectrum is that of independent particles, without local fields or spin–orbit coupling. The free electrons' damping isn't calculated, but taken as 0.1 eV. The transitions between bands are smeared by 0.1 eV, and their lifetimes, which would smooth peaks and dips, are left out.", "A reflectance is a flat surface's at normal incidence, and the colour is that of its mirror reflection in daylight. They and ε are means over polarisations. The film is free-standing and has that mean ε, and the sunlight is AM1.5G. The sphere is far smaller than the wavelength, and a value for a range is a mean over photon energy.", "The lowest plasmon is taken as the first energy at which ε₁ rises through zero with an ε₂ under 2, or under 5 if that zero is sharp. The strongest peak of energy loss can lie far higher. Over 8 eV ε₁ often grazes zero, so the plasmon can be many eV wide, and another zero could have counted. Its energy hasn't been tested against measurement."], "structure": {"cell": {"a": 13.457, "b": 4.464, "c": 7.842, "beta": 124.81}, "sites": [["Nb", "2a", 0, 0, 0], ["Nb", "4i", 0.0862, 0, 0.4204], ["Nb", "4i", 0.1694, 0, 0.838], ["V", "4i", 0.3323, 0, 0.6697], ["Mo", "2d", 0, 0.5, 0.5], ["Mo", "4i", 0.2498, 0, 0.2584], ["Mo", "4i", 0.4185, 0, 0.0857]], "relaxed_in": "r²SCAN", "starting_structure": "a calculated one from the Alexandria database"}, "values": {"unscreened_plasma_energy_of_free_electrons_eV": 6.06, "least_unscreened_plasma_energy_over_polarisations_eV": 5.8, "polarisation_of_plasmon_and_onset": "none, as they are those of the mean ε", "lowest_plasmon_eV": 11.07, "interband_onset_eV": null, "reflectance_percent": {"450 nm": 60, "550 nm": 61, "633 nm": 61, "650 nm": 62}, "permittivity_at_633_nm": {"ε1": -4.0, "ε2": 28}, "interband_ε2": {"0.5 eV": 116, "0.75 eV": 66, "1 eV": 40, "1.25 eV": 32, "1.5 eV": 28, "2 eV": 27, "3 eV": 20, "5 eV": 17}, "plasmonic_quality_−ε1/ε2_at_633_nm": 0.14, "colour_CIELAB": {"L*": 82, "a*": 0, "b*": 1, "C*": 1}, "sunlight_absorbed_by_an_opaque_piece_percent": 31, "daylight_through_a_10_nm_film_percent": 15, "width_of_hyperbolic_range_eV": 0.0, "absorption_of_a_small_sphere_in_water_um2_per_um3": {"400 to 700 nm": 11, "700 to 1350 nm": 3.7}, "mean_interband_ε2_from_800_to_2500_nm": 51}, "ground_state": {"method": "r²SCAN", "program": "dft", "energy_above_hull_meV_per_atom": 54, "magnetic_order": "none"}, "notes_on_the_results": {"notes": ["The free electrons' plasma energy is 6.06 eV (6.3 at 51° from c, 6.0 at 16° from a and 5.8 along b). The mean ε₁ first rises through zero at 3.77 eV, but with an ε₂ of 19 that is too damped to count as a plasmon. The lowest zero that is sharp, or has little loss, is the plasmon at 11.07 eV.", "Up to 8 eV, the mean ε₂ of the transitions between bands has a local peak of 23 at 4.4 eV. It is already over 1 at 0.3 eV, the lowest energy that is looked at, so no onset is given. A clear window, in which it stays under 1 just above the plasmon, is looked for only where the plasmon lies under 5 eV.", "At 633 nm, depending on the polarisation, the reflectance runs from 60 to 63%, a contrast of 3 points.", "The absorption of a small sphere of it in water has no strong, clear peak between 0.5 and 5 eV, but rises to 26 μm² per μm³ by 5 eV. The sphere's plasmon needs ε₁ near −3.5 and a small ε₂.", "From 3.55 eV to 4.14 eV, ε₁ is negative for one polarisation and positive for another. But to count as hyperbolic it has to be larger in size than ε₂ in both, and no such range is 0.05 eV wide. Within that stretch it comes nearest at 3.80 eV, where ε is −0.84 + 18i at 53° from c and 0.92 + 20i along b."]}, "run_times": {"this_property": ["r²SCAN single point with independent-particle optics (12 atoms, 320 k-points, 80-point k-mesh for the optics, 202 bands, k·p interpolation between the k-points): 58 s on 16 vCPUs (AMD EPYC)."]}}